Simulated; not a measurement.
{"formula": "La2SiO5", "space_group": "P2_1/c", "property": "point defect", "of": {"defect": "Mg on La's site", "site": ["La", "4e", 0.0106, 0.125, 0.233]}, "method": {"name": "DD-RSH-CAM supercell at one k-point, with the atoms held where r²SCAN left them after a search in PBEsol, and corrected for its size", "program": "VASP 6.6.1, with our DFT code for the band gap and the permittivities, and pydefect 0.10.1 for the correction", "known_error": "Four deep acceptors' levels were 0.4 to 1.2 eV deeper than measured."}, "notes": ["In our tests on nine oxides of Zn, Cd or main-group metals, DD-RSH-CAM's gap was always wider than the measured one, by 0.7 eV on average. So this gap may be too wide, and levels may lie nearer one edge or both than is given.", "The remaining notes are on the crystal's structure and ground state.", "The gap in r²SCAN is typically 20 to 30% too narrow, by our tests."], "caution": "Some of these results are doubtful; see the notes after them.", "values": {"host_band_gap_eV": 7.71, "stable_charges": [2, 1, -1], "transition_levels": [{"charges": "+2/+1", "above_valence_band_eV": 2.17, "below_conduction_band_eV": 5.54}, {"charges": "+1/-1", "above_valence_band_eV": 2.61, "below_conduction_band_eV": 5.1}]}, "structure": {"cell": {"a": 9.307, "b": 7.591, "c": 7.023, "beta": 108.86}, "sites": [["La", "4e", 0.0106, 0.125, 0.233], ["La", "4e", 0.3895, 0.1566, 0.0947], ["Si", "4e", 0.299, 0.5755, 0.0421], ["O", "4e", 0.112, 0.1269, 0.9531], ["O", "4e", 0.1207, 0.6313, 0.9944], ["O", "4e", 0.2916, 0.0725, 0.3674], ["O", "4e", 0.3656, 0.0372, 0.7515], ["O", "4e", 0.4087, 0.7412, 0.0529]], "relaxed_in": "r²SCAN", "starting_structure": "a calculated one from the Materials Project"}, "ground_state": {"method": "r²SCAN", "program": "our DFT code", "energy_above_hull_meV_per_atom": 0, "magnetic_order": "none"}, "notes_on_the_results": {"notes": ["Charges from +3 to −1 were calculated, in a supercell of 64 atoms whose images lie 9.7 Å apart. There, at one mean-value k-point, away from Γ, VASP relaxed 16 defect structures with PBEsol, and then, with r²SCAN, the best at each charge that the defect held. A relaxation stops, often at its first step in the second functional, once it is predicted to gain under 4 meV more in the first or 8 meV in the second, and that gain is counted. One that runs out of steps may have up to 50 meV left. The size correction (after Kumagai and Oba) uses a static permittivity of 13.3 to 15.9 by axis. Of two sites it is on the one that is lowest at a charge of −1, by 0.32 eV in PBEsol. Its other charges were started only there, and on another site its levels may differ.", "VASP then ran DD-RSH-CAM on five of the defect's structures and on the perfect cell, with the atoms held. Those are the states that were stable in r²SCAN or might become so, and the hybrid hasn't tested any other charge. The valence-band top is the perfect cell's highest level, moved by r²SCAN's step from its k-point to the true top, and the gap of 7.7 eV is DD-RSH-CAM's by our DFT code. DD-RSH-CAM's share of exact exchange falls from 100% at short range to 28% at long range, which is the inverse of the crystal's electronic permittivity, and is half way between at 0.3 Å.", "As the Fermi level rises through the gap, the defect's charge goes from +2 to +1, then −1. (+2/+1) lies 2.17 eV above the valence-band top and 5.54 eV below the conduction-band bottom. (+1/−1) lies 2.61 eV above the valence-band top and 5.10 eV below the conduction-band bottom. It takes more than one electron at once (negative U), and there the charge 0 lies 0.26 eV higher.", "Counting from the valence-band top, the study from r²SCAN's energies, in HSE06's gap of 6.2 eV, has (+2/+1) at 0.99 eV; (+1/−1) at 1.40 eV. That puts (+2/+1) 5.24 eV and (+1/−1) 4.84 eV below HSE06's conduction-band bottom.", "At a charge of −1, it has 5 O at 2.07 to 2.38 Å, where La had 7 O at 2.39 to 2.64 Å, and lies 0.5 Å off the site. At a charge of +1, it has 6 O at 1.99 to 2.53 Å, where La had 7 O at 2.39 to 2.64 Å, and lies 0.5 Å off the site, and one O atom has moved 1.4 Å towards the defect's site. At a charge of +2, with one unpaired electron and 96% of the atoms' spin on two O, it has 6 O at 1.97 to 2.72 Å, where La had 7 O at 2.39 to 2.64 Å, and lies 0.6 Å off the site, and one O atom has moved 1.5 Å towards the defect's site.", "At a charge of +2, DD-RSH-CAM leaves a force of 2.1 eV/Å, net of any in the perfect cell, on an atom, so that state might gain up to some tenths of an eV by relaxing.", "Much of the conduction-band bottom lies on La, whose 4f levels r²SCAN misplaces, so the defect's levels are less sure than usual.", "Places off the site weren't searched at a charge of −1, and so small an ion may lie lower at one. This Mg has no valence electron left to give once the defect's charge is −1, so at +1 the further holes are on the host's atoms, some of which may have formed a new bond. Only the nearest neighbours are listed, so longer bonds may be left out.", "The remaining notes are on the crystal's structure and ground state.", "Learned potentials relaxed some other structures of this formula and put them higher, and DFT didn't calculate them, so one may still be lower."]}, "run_times": {"this_property": ["Our DFT code, r²SCAN DFPT permittivity and Born charges with their ground state (32 atoms, 24 k-points, further k-points of its own for the field's response): 19 s on 16 vCPUs (AMD EPYC).", "Our DFT code, RPA@r²SCAN dielectric matrix at one q-point with its ground state (32 atoms, 2 k-points, 1,959 empty bands, 150 eV screening cutoff): 80 s on 16 vCPUs (AMD EPYC).", "Our DFT code, DD-RSH-CAM single point (32 atoms, 12 k-points): 1.9 min on 16 vCPUs (AMD EPYC).", "Our DFT code, DD-RSH-CAM's screened stand-in single point with band energies (32 atoms, 12 k-points, bands at 4 k-points): 3.3 min on 16 vCPUs (AMD EPYC).", "Our DFT code, r²SCAN single point (32 atoms, 24 k-points): 11 s on 4 vCPUs (AMD EPYC).", "Our DFT code, HSE06 single point with band energies (32 atoms, 12 k-points, bands at 4 k-points): 3.3 min on 16 vCPUs (AMD EPYC).", "Our DFT code, r²SCAN single point with band energies (32 atoms, 54 k-points, bands at 4 k-points): 13 s on 16 vCPUs (Intel Xeon).", "Our DFT code, r²SCAN DFPT Γ-point phonons, permittivity and Born charges with their ground state (32 atoms, 24 k-points, further k-points of its own for the field's response): 65 s on 16 vCPUs (AMD EPYC).", "pydefect, finite-size charge corrections, 21 runs: 2 to 4 s each on 4 vCPUs, summing to 52 s.", "Its runs, timed or not, include those on the perfect crystal, and the semilocal search for the defect's structures."]}}